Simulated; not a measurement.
{"title": "A matched pair for the selective deposition of Mo: Mo(NMe₂)₄, with no inhibitor, on Si₃N₄ and on SiO₂", "precursor": "Mo(NMe₂)₄ [tetrakis(dimethylamido)molybdenum]", "co-reactant": "H₂ [hydrogen]", "series": ["Selective deposition: Mo(NMe₂)₄ [tetrakis(dimethylamido)molybdenum], with no inhibitor, on two surfaces. The first is each member in turn, and the second is amorphous SiO₂ with 4.1 OH per nm²", "Selective deposition: each precursor, with no inhibitor, on two surfaces. The first is amorphous Si₃N₄ with 4.3 NH₂ and 4.3 NH per nm², and the second is amorphous SiO₂ with 4.1 OH per nm²"], "method": "Plane-wave PAW DFT, on periodic slabs. Learned potentials quenched any glass and proposed the poses and paths, and r²SCAN+rVV10 refined the lowest, so it gives the structures, bond lengths and charges. The other functionals' energies are single points on those structures, with hybrids only where the slab has a gap. A lower pose or path may exist, and only a few sorts of first reaction were searched.", "known_errors": "Such calculations failed our test of whether they predict a measured selectivity. A kinetic rule, which we fixed beforehand, turned their energies into a call of growth on one surface, on the other, or with no selectivity. It was right for 22 of 50 published cases (44%), where always saying “no selectivity” is right for 25. Of the 25 selective cases it got 6 and had 3 backwards, and it called 9 of the other 25 selective. Where all the functionals agreed it was right for 19 of 38. On 24 further cases it got 11, as does that same guess. This tests the slabs, the energies and that rule together, and says nothing of any one energy's accuracy. The simpler comparisons of rates that are given here weren't tested themselves, and neither they nor the methods' agreement should be read as a forecast of whether or where a film grows. Each surface is one small, ideal patch, which is taken to stay as it is. A rate is that of the most reactive site that was found, however scarce, so a face with few such sites can seem as reactive as one with many. Steps, grain boundaries, dirt, later reactions, the precursor's decomposition in the gas and the growth of nuclei are left out, so a ratio of first steps' rates isn't a film's selectivity. This method's transition states missed our check against measurements: r²SCAN+rVV10 put 18 of 19, mostly of small molecules on silicon and metals, lower against the gas than experiments do, and was off by 0.38 eV on average (76% of their mean size, or 3.7 decades in a rate at 250 °C), and rev-vdW-DF2 by 0.30 eV (59%). A second check judged r²SCAN+rVV10's mean errors by pass marks that we fixed beforehand. Its measurements are mostly of small molecules, and its desorptions mostly of weakly bound ones, near 200 K. The 55 free-energy barriers to desorption from metals were 22% off, mostly too high, which passes, but is no better than guessing one value for all (rev-vdW-DF2 was 30% off, mostly too low, and misses). Without Au and Ag r²SCAN+rVV10's error is 32%, which would miss. The 31 on bare oxides and graphite were 18% off, which passes (rev-vdW-DF2 was 29% off, and misses). The 20 prefactors of desorption were 1.5 decades off, mostly too high, which only just passes, but is no better than guessing one value for all. The 16 free-energy barriers to a first reaction on metals were 26% off, mostly too low, which misses (rev-vdW-DF2 was 26% off, mostly too low, and misses). The 14 free-energy barriers to a layer's decomposition on metals were 51% off, mostly too high, which misses, and is no better than guessing one value for all (rev-vdW-DF2 was 50% off, and misses). The worst was four times too high, in a perfect layer that left its fragments no free site, and 3 more layers gave no value. The 10 chances that a precursor reacts at a collision were 4.2 decades off, too high in 8, which misses, and is no better than guessing one value for all (rev-vdW-DF2 was 4.0 decades off, too high in 8, and misses). About half of those references are our estimates from the dose that saturates a face, whereas the calculation is for its best site. The 12 chances that H₂ or CH₄ reacts at a collision with a metal were 1.6 decades off, too high in 12, which passes (rev-vdW-DF2 was 1.0 decades off, too high in 10, and passes). The 43 full layers' densities were 27% off, which misses. On metals the outcome was right for 42 of 43 molecules that react on heating, and 18 of 27 that leave whole, which misses. Another 5 of its slowest cases hadn't ended. No rate was checked for a precursor of Mo, Ru or Hf, on a native oxide, or for any precursor on a layer. The Si₃N₄ slab isn't in its lowest form. The values here count from the slab as it was prepared, unless they say otherwise. The SiO₂ slab isn't in its lowest form. The values here count from the slab as it was prepared, unless they say otherwise.", "definitions": "Energies are electronic ones, in eV, with no zero-point term. A binding energy, a top and a reaction energy count from the surface and the molecule apart, and are negative where they lie lower. A reaction's top is its highest saddle, or what stands in for one, and its products may lie higher still. Its barrier is that top above the whole molecule's bound state, as it's given. No barrier was searched between that state and the gas or a path's start, so the desorption barrier is taken as the binding's size. A reaction's values are those of the site where its path was followed, and its product may lie lower at another. A table of the fastest reaction's rates takes each method's own fastest at each temperature. A star marks what is bound to the surface, and ·H a molecule or ligand that has taken up a hydrogen.", "rates": {"about": "Rates are by transition-state theory, from each named method's energies on r²SCAN+rVV10's structures, with a value for each temperature. The spread is the range of the methods' logarithms. rev-vdW-DF2 and optB88-vdW are close kin, so their agreement shows little. Gases are ideal, with their translation, rigid rotation, symmetry number and spin. Calculated vibrations are r²SCAN+rVV10's harmonic ones, of the whole molecule and of the surface's light atoms that it engages. A small imaginary one counts as real, and any under 50 cm⁻¹ is raised to that. Estimated vibrations come from a rule of ours, which turns a gas's rigid motions into soft vibrations and is fitted to calculated ones, so their prefactors are only typical ones. On 919 calculated states, most of them outside that fit, it misses the free energy's thermal part by 12% on average (about 13-fold in a rate at 280 °C), and by far more with bulky ligands, so it's shifted to match a like calculated state where there is one. Every site is taken to cover 0.2 nm², to match the calculated one, to ignore its neighbours and to trap each molecule that strikes it while it's empty. Desorption follows from that by detailed balance. “At once” marks a constant over kT/h, about 10¹³ s⁻¹, where this theory fails and no spread is given. A reaction's rate is how fast an unreacted site is converted for good, if that were its only reaction. A product can fall back until its by-product leaves, or until a further step uses it up, which is assumed to take a second. Only the time that a site spends unreacted is counted, so a rate can exceed that step's. A reaction with no barrier, whose product lies below the bound molecule, is taken straight from the gas, with no wait as that molecule, so its rate is an upper limit. The rate includes the wait for a molecule, so it can't exceed the collisions, and methods that all reach that limit may still differ on the barrier. Tunnelling, other conformers and a weakly bound molecule's free gliding are left out, so the spread isn't the whole error. These are single steps on an ideal face, and not rates of growth.", "celsius": [150, 250, 350], "pressures_Pa": {"precursor": 10, "co-reactant": 100}}, "surfaces": {"Si₃N₄": {"is": "amorphous Si₃N₄ with 4.3 NH₂ and 4.3 NH per nm²", "note": "This is one patch of 1.2 nm² of one glass, whose sites differ from each other and from other patches'. Its top has tetrahedra that share an edge, which may be unusually reactive.", "its_form_here": "These are the values of another form of the surface, 0.02 eV below the prepared one in r²SCAN+rVV10, to which it relaxed once a molecule was taken off.", "slab's_band_edges_from_the_vacuum_eV": {"r²SCAN+rVV10": {"highest_filled": -4.76, "lowest_empty": -0.85}, "HSE06-D3(BJ)": {"highest_filled": -5.39, "lowest_empty": -0.79}}}, "SiO₂": {"is": "amorphous SiO₂ with 4.1 OH per nm²", "note": "This is one patch of 1.5 nm² of one glass, whose sites differ from each other and from other patches'. It has strained small rings, and hollows about 5 Å deep.", "slab's_band_edges_from_the_vacuum_eV": {"r²SCAN+rVV10": {"highest_filled": -8.15, "lowest_empty": -1.93}, "HSE06-D3(BJ)": {"highest_filled": -9.09, "lowest_empty": -1.75}}}}, "precursor_on_the_clean_surfaces": {"Si₃N₄": {"cell": "1.16 nm², 105 atoms before the gas, 1×1 k-points and 510 eV", "doubts": ["Some of these results are doubtful; see the notes after them."], "whole_molecule": {"held_by": "no bond or hydrogen bond, going by distances", "shortest_distances_Å": {"its H to the face's H": 2.0}, "bader_charge_of_the_bound_molecule_e": -0.01, "binding_energy_eV": {"r²SCAN+rVV10": -0.83, "rev-vdW-DF2": -0.71, "optB88-vdW": -1.03, "HSE06-D3(BJ)": -0.99, "ωB97M-V": -0.95, "spread": "0.32 eV (39%)"}, "vibrations": "calculated", "desorption": {"log10_prefactor_per_second_at_250_C": 18.6, "log10_rate_constant_per_second": {"r²SCAN+rVV10": [9.9, 11.6, 12.7], "rev-vdW-DF2": [11.4, 12.8, "at once"], "optB88-vdW": [7.5, 9.7, 11.1], "HSE06-D3(BJ)": [8.0, 10.1, 11.4], "ωB97M-V": [8.5, 10.4, 11.7], "spread": [3.9, 3.1, null]}}}, "fastest_reaction_by_r²SCAN+rVV10_at_250_C": {"equation": "N–H* + Mo(NMe₂)₄ → N–Mo(NMe₂)₃* + HNMe₂", "doubts": ["Some of these results are doubtful; see the notes after them."], "sort": "exchange of its NMe₂ with the face's N–H", "lengths_at_its_top_Å": {"N–H, parting": 1.35, "H–N, forming": 1.24, "Mo–N, forming": 2.47}, "barrier_eV": {"r²SCAN+rVV10": 0.71, "rev-vdW-DF2": 0.74, "optB88-vdW": 0.75, "HSE06-D3(BJ)": 0.79, "ωB97M-V": 0.79, "spread": "0.08 eV (11%)"}, "top_eV": {"r²SCAN+rVV10": -0.12, "rev-vdW-DF2": 0.03, "optB88-vdW": -0.28, "HSE06-D3(BJ)": -0.2, "ωB97M-V": -0.16, "spread": "0.31 eV (258%)"}, "reaction_energy_with_the_by_product_in_the_gas_eV": {"r²SCAN+rVV10": -0.39, "rev-vdW-DF2": -0.31, "optB88-vdW": -0.54, "HSE06-D3(BJ)": -0.61, "ωB97M-V": -0.53, "spread": "0.30 eV (77%)"}, "desorption_barrier_of_the_by_product_eV": {"r²SCAN+rVV10": 0.31, "rev-vdW-DF2": -0.13, "optB88-vdW": 0.04, "HSE06-D3(BJ)": 0.13, "ωB97M-V": 0.17, "spread": "0.44 eV (142%)"}, "vibrations": "calculated", "log10_prefactor_per_second_at_250_C": 11.9, "notes_on_the_results": {"doubts": ["The total spin changes on its way, and that crossing wasn't calculated."]}}, "log10_rate_of_the_fastest_reaction_per_site_per_second": {"r²SCAN+rVV10": [-1.3, -1.6, -1.8], "rev-vdW-DF2": [-3.1, -3.0, -3.0], "optB88-vdW": [0.6, -0.1, -0.5], "HSE06-D3(BJ)": [-0.4, -0.9, -1.1], "ωB97M-V": [-0.8, -1.2, -1.4], "spread": [3.7, 2.9, 2.5]}, "other_reactions": [{"equation": "Mo(NMe₂)₄ → MoC₈H₂₄N₄*, with new covalent bonds, with further changes of bonds", "r²SCAN+rVV10": {"top_eV": 0.61, "reaction_energy_eV": -1.34}, "notes_on_the_results": {"doubts": ["Bonds other than its own changed too, and the energies include that."]}}], "notes_on_the_results": {"doubts": ["D3's coefficients for Mo switch near these structures, by a step of about 0.11 eV for each such atom, so HSE06-D3(BJ)'s values are less sure."]}}, "SiO₂": {"cell": "1.45 nm², 101 atoms before the gas, 1×1 k-points and 540 eV", "whole_molecule": {"held_by": "2 hydrogen bonds between its N and the face's H", "shortest_distances_Å": {"its N to the face's H": 1.6}, "bader_charge_of_the_bound_molecule_e": 0.19, "binding_energy_eV": {"r²SCAN+rVV10": -1.38, "rev-vdW-DF2": -1.27, "optB88-vdW": -1.58, "HSE06-D3(BJ)": -1.42, "ωB97M-V": -1.3, "spread": "0.31 eV (22%)"}, "vibrations": "calculated", "desorption": {"log10_prefactor_per_second_at_250_C": 19.6, "log10_rate_constant_per_second": {"r²SCAN+rVV10": [4.1, 7.1, 9.1], "rev-vdW-DF2": [5.4, 8.1, 10.0], "optB88-vdW": [1.8, 5.2, 7.5], "HSE06-D3(BJ)": [3.7, 6.7, 8.8], "ωB97M-V": [5.1, 7.9, 9.8], "spread": [3.6, 2.9, 2.5]}}}, "fastest_reaction_by_r²SCAN+rVV10_at_250_C": {"equation": "O–H* + Mo(NMe₂)₄ → O–Mo(NMe₂)₃* + HNMe₂", "doubts": ["Some of these results are doubtful; see the notes after them."], "sort": "exchange of its NMe₂ with the face's O–H", "reaction_energy_with_the_by_product_in_the_gas_eV": {"r²SCAN+rVV10": -1.19, "rev-vdW-DF2": -1.06, "optB88-vdW": -1.35, "HSE06-D3(BJ)": -1.28, "ωB97M-V": -1.29, "spread": "0.29 eV (24%)"}, "desorption_barrier_of_the_by_product_eV": {"r²SCAN+rVV10": 0.58, "rev-vdW-DF2": 0.45, "optB88-vdW": 0.6, "HSE06-D3(BJ)": 0.39, "ωB97M-V": 0.6, "spread": "0.21 eV (36%)"}, "vibrations": "calculated", "notes_on_the_results": {"doubts": ["No barrier was found on the path to its product, so its rate is an upper limit."]}}, "log10_rate_of_the_fastest_reaction_per_site_per_second": {"r²SCAN+rVV10": [4.2, 4.1, 4.1], "rev-vdW-DF2": [4.2, 4.1, 4.1], "optB88-vdW": [4.2, 4.1, 4.1], "HSE06-D3(BJ)": [4.2, 4.1, 4.1], "ωB97M-V": [4.2, 4.1, 4.1], "spread": [0.0, 0.0, 0.0]}}}, "co_reactant_on_what_the_precursor_leaves_at_250_C": {"Si₃N₄": {"the_fragment": "It's the product of N–H* + Mo(NMe₂)₄ → N–Mo(NMe₂)₃* + HNMe₂. The fragment is taken as given. By r²SCAN+rVV10 at 250 °C and 10 Pa it forms at 10^-1.6 s⁻¹ for each site. That first reaction has doubts of its own. An atom that is called the face's may be the fragment's.", "cell": "1.16 nm², 132 atoms before the gas, 1×1 k-points and 510 eV", "doubts": ["Some of these results are doubtful; see the notes after them."], "whole_molecule": {"held_by": "2 bonds between its H and the face's Mo", "shortest_distances_Å": {"its H to the face's Mo": 1.83}, "its_most_stretched_bond": "H–H, by 16%", "bader_charge_of_the_bound_molecule_e": -0.13, "binding_energy_eV": {"r²SCAN+rVV10": -0.15, "rev-vdW-DF2": -0.06, "optB88-vdW": -0.05, "HSE06-D3(BJ)": 0.09, "ωB97M-V": 0.05, "spread": "0.24 eV (160%)"}, "vibrations": "calculated", "desorption": {"log10_rate_constant_per_second": {"r²SCAN+rVV10": ["at once", "at once", "at once"], "rev-vdW-DF2": ["at once", "at once", "at once"], "optB88-vdW": ["at once", "at once", "at once"], "HSE06-D3(BJ)": ["at once", "at once", "at once"], "ωB97M-V": ["at once", "at once", "at once"]}}}, "fastest_reaction_by_r²SCAN+rVV10_at_250_C": {"equation": "Mo(NMe₂)₃* + H₂ → MoH(NMe₂)₂* + HNMe₂", "sort": "transfer of its hydrogen to the fragment's NMe₂", "lengths_at_its_top_Å": {"H–H, parting": 1.01, "H–N, forming": 1.32, "Mo–H, forming": 1.92}, "barrier_eV": {"r²SCAN+rVV10": 1.04, "rev-vdW-DF2": 1.04, "optB88-vdW": 1.06, "HSE06-D3(BJ)": 0.91, "ωB97M-V": 0.9, "spread": "0.16 eV (15%)"}, "top_eV": {"r²SCAN+rVV10": 0.89, "rev-vdW-DF2": 0.98, "optB88-vdW": 1.01, "HSE06-D3(BJ)": 1.0, "ωB97M-V": 0.95, "spread": "0.12 eV (13%)"}, "reaction_energy_with_the_by_product_in_the_gas_eV": {"r²SCAN+rVV10": 0.91, "rev-vdW-DF2": 0.96, "optB88-vdW": 1.08, "HSE06-D3(BJ)": 0.87, "ωB97M-V": 0.82, "spread": "0.26 eV (29%)"}, "the_same_with_the_product_settled_to_a_lower_form_which_the_rates_do_not_use_eV": {"r²SCAN+rVV10": 0.81, "rev-vdW-DF2": 0.87, "optB88-vdW": 1.01, "HSE06-D3(BJ)": 0.76, "ωB97M-V": 0.77, "spread": "0.25 eV (31%)"}, "desorption_barrier_of_the_by_product_eV": {"r²SCAN+rVV10": 0.95, "rev-vdW-DF2": 0.87, "optB88-vdW": 1.03, "HSE06-D3(BJ)": 0.97, "ωB97M-V": 1.09, "spread": "0.22 eV (23%)"}, "vibrations": "calculated", "log10_prefactor_per_second_at_250_C": 13.2}, "log10_rate_of_the_fastest_reaction_per_site_per_second": {"r²SCAN+rVV10": [-7.8, -5.7, -4.3], "rev-vdW-DF2": [-8.9, -6.5, -5.0], "optB88-vdW": [-9.2, -6.8, -5.2], "HSE06-D3(BJ)": [-9.1, -6.7, -5.1], "ωB97M-V": [-8.5, -6.2, -4.7], "spread": [1.4, 1.1, 0.9]}, "notes_on_the_results": {"doubts": ["D3's coefficients for Mo switch near these structures, by a step of about 0.11 eV for each such atom, so HSE06-D3(BJ)'s values are less sure."]}}, "SiO₂": {"the_fragment": "It's the product of O–H* + Mo(NMe₂)₄ → O–Mo(NMe₂)₃* + HNMe₂. The fragment is taken as given. By r²SCAN+rVV10 at 250 °C and 10 Pa it forms at 10^4.1 s⁻¹ for each site. An atom that is called the face's may be the fragment's.", "cell": "1.45 nm², 128 atoms before the gas, 1×1 k-points and 540 eV", "doubts": ["Some of these results are doubtful; see the notes after them."], "whole_molecule": {"held_by": "2 bonds between its H and the face's Mo", "shortest_distances_Å": {"its H to the face's Mo": 1.76}, "its_most_stretched_bond": "H–H, by 23%", "bader_charge_of_the_bound_molecule_e": -0.16, "binding_energy_eV": {"r²SCAN+rVV10": -0.18, "rev-vdW-DF2": -0.11, "optB88-vdW": -0.09, "HSE06-D3(BJ)": 0.1, "ωB97M-V": 0.13, "spread": "0.31 eV (172%)"}, "vibrations": "calculated", "desorption": {"log10_rate_constant_per_second": {"r²SCAN+rVV10": ["at once", "at once", "at once"], "rev-vdW-DF2": ["at once", "at once", "at once"], "optB88-vdW": ["at once", "at once", "at once"], "HSE06-D3(BJ)": ["at once", "at once", "at once"], "ωB97M-V": ["at once", "at once", "at once"]}}}, "fastest_reaction_by_r²SCAN+rVV10_at_250_C": {"equation": "Mo(NMe₂)₃* + H₂ → MoH(NMe₂)₂* + HNMe₂", "sort": "transfer of its hydrogen to the fragment's NMe₂", "lengths_at_its_top_Å": {"H–H, parting": 1.09, "H–N, forming": 1.28, "Mo–H, forming": 1.83}, "barrier_eV": {"r²SCAN+rVV10": 1.02, "rev-vdW-DF2": 1.05, "optB88-vdW": 1.08, "HSE06-D3(BJ)": 0.81, "ωB97M-V": 0.79, "spread": "0.29 eV (28%)"}, "top_eV": {"r²SCAN+rVV10": 0.84, "rev-vdW-DF2": 0.93, "optB88-vdW": 0.99, "HSE06-D3(BJ)": 0.91, "ωB97M-V": 0.92, "spread": "0.15 eV (18%)"}, "reaction_energy_with_the_by_product_in_the_gas_eV": {"r²SCAN+rVV10": 0.84, "rev-vdW-DF2": 0.89, "optB88-vdW": 0.98, "HSE06-D3(BJ)": 0.77, "ωB97M-V": 0.74, "spread": "0.24 eV (29%)"}, "desorption_barrier_of_the_by_product_eV": {"r²SCAN+rVV10": 0.76, "rev-vdW-DF2": 0.66, "optB88-vdW": 0.7, "HSE06-D3(BJ)": 0.56, "ωB97M-V": 0.8, "spread": "0.24 eV (32%)"}, "vibrations": "calculated", "log10_prefactor_per_second_at_250_C": 13.8}, "log10_rate_of_the_fastest_reaction_per_site_per_second": {"r²SCAN+rVV10": [-6.8, -4.7, -3.3], "rev-vdW-DF2": [-8.0, -5.7, -4.2], "optB88-vdW": [-8.6, -6.2, -4.6], "HSE06-D3(BJ)": [-7.6, -5.4, -3.9], "ωB97M-V": [-7.8, -5.6, -4.1], "spread": [1.8, 1.5, 1.3]}, "notes_on_the_results": {"doubts": ["The bound molecule has a bond far longer than in the gas (H–H, by 23%), so it's only loosely called whole.", "D3's coefficients for Mo switch near these structures, by a step of about 0.09 eV for each such atom, so HSE06-D3(BJ)'s values are less sure."]}}}, "comparison": {"about": "These are calculated steps on ideal slabs, and no forecast of whether or where a film grows, even where the methods agree. A rule that we built on such steps called 22 of 50 published cases of selective deposition rightly (44%), where always saying “no selectivity” gets 25. What follows comes from the same states as the rates above. The precursor's uptake is how often an empty site gains it for at least a second. Where the bound molecule stays that long, every collision is assumed to count, less any that a calculated saddle before that state turns back. Otherwise it's the collisions times the chance of its likeliest reaction that leaves its central atom there. It has a range where a product can fall back or carry that atom off, or where the whole molecule, if it ignored its neighbours, would fill most sites but leaves within a second, as the further step that uses that state up takes a second or no time. Where r²SCAN+rVV10 has a by-product leave within that second, its calculated exit is the further step, and gives no range.", "log10_of_the_precursor's_uptake_on_Si₃N₄_over_that_on_SiO₂": {"r²SCAN+rVV10": [-5.5, -5.7, -5.9], "rev-vdW-DF2": [-7.3, -7.2, -7.1], "optB88-vdW": [-3.6, -4.2, -4.6], "HSE06-D3(BJ)": [-4.6, -5.0, -5.3], "ωB97M-V": [-5.0, -5.3, -5.5], "spread": [3.7, 3.0, 2.5]}, "at_250_C": "By r²SCAN+rVV10, on Si₃N₄ the precursor is taken up by reacting (N–H* + Mo(NMe₂)₄ → N–Mo(NMe₂)₃* + HNMe₂), at about 10^-2 s⁻¹. On SiO₂ the precursor is taken up by reacting (O–H* + Mo(NMe₂)₄ → O–Mo(NMe₂)₃* + HNMe₂), at about 10^4 s⁻¹. On SiO₂ DFT didn't search for a barrier on the way to that path's start, so the rate may be too high. Its calculated uptake is at least tenfold faster on SiO₂ by all 5 methods."}, "run_times": {"about": "Measured hours of all the calculations that this pair draws on, most of which other records share. A card is a GPU.", "programs": ["dft", "dft", "PET-MAD-S 1.6.0", "simple-dftd3 1.7"], "r²SCAN+rVV10": {"core_hours": 419.47}, "rev-vdW-DF2": {"core_hours": 18.34}, "optB88-vdW": {"core_hours": 16.52}, "HSE06-D3(BJ)": {"core_hours": 47.29, "card_hours": 0.1}, "ωB97M-V": {"core_hours": 120.0, "card_hours": 0.24}, "searches, and other runs": {"core_hours": 127.18, "card_hours": 0.12}}}